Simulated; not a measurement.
{"formula": "CaAgF3", "space_group": "Pnma", "property": "band gap under pressure", "method": {"name": "r²SCAN, from cells of slightly less and more volume with the shape and atoms relaxed, at 0 K", "program": "dft", "known_error": "In our tests of r²SCAN on nine mostly stiff crystals without moments, the gap's dE/d ln V was on average 1.0 eV from the measured one and its dE/dP 7 meV per GPa, though a soft crystal's error per GPa can be many times that."}, "notes": ["The remaining notes are on the crystal's structure and ground state.", "r²SCAN puts Cu's and Ag's filled d levels too high, so such a compound's gap is typically 1 to 2 eV too narrow, and can close."], "caution": "Some of these results are doubtful; see the notes after them.", "values": {"gap_slope_with_pressure_meV_per_GPa": -5.8, "gap_slope_with_log_volume_eV": 0.4, "least_direct_gap_slope_with_log_volume_eV": 0.32, "hydrostatic_bulk_modulus_GPa": 68.4}, "structure": {"cell": {"a": 6.073, "b": 8.446, "c": 5.868}, "sites": [["Ag", "4c", 0.0586, 0.25, 0.4802], ["Ca", "4a", 0, 0, 0], ["F", "4c", 0.437, 0.25, 0.6233], ["F", "8d", 0.1949, 0.5675, 0.6907]], "relaxed_in": "r²SCAN", "starting_structure": "a calculated one from the Alexandria database"}, "ground_state": {"method": "r²SCAN", "program": "dft", "energy_above_hull_meV_per_atom": 69, "band_gap_eV": 2.72, "magnetic_order": "none"}, "notes_on_the_results": {"notes": ["With 2% less and more volume (steps of 0.02 in ln V), and the shape and atoms relaxed, the pressure changes by +1.42 and −1.31 GPa, which is a bulk modulus of 68.4 GPa. Each 1% of volume changes a by 0.17%, b by 0.40% and c by 0.42%.", "The r²SCAN gap changes by −10 meV when squeezed and by +6 meV when stretched, so dE/d ln V is 0.40 eV and dE/dP is −5.8 meV per GPa.", "The least direct gap changes by −9 meV when squeezed and by +4 meV when stretched, so its dE/d ln V is 0.32 eV and its dE/dP is −4.7 meV per GPa. The two sides differ, so that slope is rough.", "A slope of under 1 eV in the volume is within the method's error, so even its sign is unsure.", "The remaining notes are on the crystal's structure and ground state.", "Only estimates put some other structures of this formula higher, so one may still be lower. They rest partly on a stored DFT result in the DFT code's r²SCAN+rVV10, shifted by a fit to the scale of the DFT code's r²SCAN, and partly on a structure that a learned potential relaxed, and DFT didn't."]}, "run_times": {"this_property": ["r²SCAN relaxation in a fixed cell, 8 runs (20 atoms, 144 k-points): from 8 s (1 step) to 22 s (4 steps) on 16 vCPUs, summing to 1.9 min.", "r²SCAN single point with band energies, 3 runs (20 atoms, 36 k-points, bands at 47 k-points): 8 to 11 s each on 16 vCPUs (AMD EPYC), summing to 28 s.", "Together these used 38 vCPU-minutes."]}}